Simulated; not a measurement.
{"formula": "LaIr", "space_group": "P6_3/mmc", "property": "Bader charges", "method": {"name": "r²SCAN, with Bader's analysis of the density", "program": "our DFT code", "known_error": "In our tests on over 100 crystals, our DFT code's and VASP's mean charges of an element differed by 0.01 e in the median, and by about 0.3 e at most, in perchlorates, where our DFT code's match a calculation with all the electrons."}, "notes": ["A Bader charge is not an oxidation state: in a salt it's usually smaller, and in an alloy it also counts how the atoms share the space.", "Our own script averages the atoms' charges, and gives any maximum of the density on a bond between two like atoms of a non-metal or metalloid to those atoms.", "Electrons between the atoms, as in an electride, count as an atom's unless the density has a maximum there.", "The values leave out spin–orbit coupling."], "values": {"mean_charges_e": {"La": 1.41, "Ir": -1.41}, "mean_basin_volumes_Å3": {"La": 22.0, "Ir": 28.2}}, "structure": {"cell": {"a": 4.475, "c": 5.786}, "sites": [["La", "2c", "1/3", "2/3", 0.25], ["Ir", "2a", 0, 0, 0]], "relaxed_in": "r²SCAN", "starting_structure": "a calculated one from the Alexandria database"}, "ground_state": {"method": "r²SCAN", "program": "our DFT code", "energy_above_hull_meV_per_atom": 0, "magnetic_order": "none"}, "run_times": {"this_property": ["Our DFT code, r²SCAN single point with Bader charges (4 atoms, 2,700 k-points): 21 s on 4 vCPUs (AMD EPYC)."]}}